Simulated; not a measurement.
{"formula": "C22H12N4", "space_group": "P-1", "property": "effective masses", "method": {"name": "r²SCAN+rVV10 without spin–orbit coupling or phonons, as the bare bands' conductivity masses, averaged over each edge's carriers at 300 K", "program": "The DFT code and BoltzTraP2 26.3.1"}, "notes": ["A carrier's mass is the harmonic mean over directions.", "The distance to the next band is the least at one k-point, among the states within 0.1 eV of the edge.", "A density-of-states mass gives the effective density of states at 300 K, and can lie under the conductivity mass where a band isn't parabolic.", "Values are capped at 50 mₑ. A heavier mass is only rough, and the interpolation's noise can make it far too light.", "Coordinates of k are in the reciprocal axes of the conventional cell."], "caution": "Some of these results are doubtful; see the notes after them.", "values": {"electron_mass_mₑ": 4.1, "electron_masses_by_direction_mₑ": {"at 20° from the normal to the ab plane": 1.7, "at 20° from a": 7.6, "at 4° from the normal to the ac plane": "over 50"}, "electron_density_of_states_mass_mₑ": 5.8, "effective_density_of_conduction_states_at_300_K_per_cm3": 3.5e+20, "conduction_bottom_at": "zone-boundary point k = (0.5, 0.5, 0)", "distance_to_the_next_conduction_band_eV": 2.8, "hole_mass_mₑ": 25, "hole_masses_by_direction_mₑ": {"at 10° from b": 14, "at 14° from the normal to the bc plane": 23, "normal to the ab plane": "over 50"}, "hole_density_of_states_mass_mₑ": 11, "effective_density_of_valence_states_at_300_K_per_cm3": 9e+20, "valence_top_at": "zone-boundary point k = (0.5, 0, 0)", "distance_to_the_next_valence_band_eV": 0.64}, "structure": {"cell": {"a": 7.247, "b": 7.76, "c": 8.064, "alpha": 84.72, "beta": 79.99, "gamma": 61.5}, "sites": [["C", "2i", 0.0041, 0.446, 0.4311], ["C", "2i", 0.0379, 0.715, 0.5348], ["C", "2i", 0.0518, 0.5041, 0.2647], ["C", "2i", 0.085, 0.7674, 0.372], ["C", "2i", 0.0907, 0.6618, 0.2362], ["C", "2i", 0.3049, 0.9452, 0.9512], ["C", "2i", 0.386, 0.8386, 0.7994], ["C", "2i", 0.3908, 0.6535, 0.8077], ["C", "2i", 0.4392, 0.1051, 0.6504], ["C", "2i", 0.4461, 0.9171, 0.6507], ["C", "2i", 0.4893, 0.1855, 0.505], ["H", "2i", 0.0312, 0.7954, 0.6406], ["H", "2i", 0.0577, 0.4215, 0.1607], ["H", "2i", 0.1208, 0.8886, 0.3461], ["H", "2i", 0.1281, 0.7045, 0.1084], ["H", "2i", 0.3935, 0.1835, 0.7671], ["H", "2i", 0.4832, 0.3277, 0.5062], ["N", "2i", 0.2327, 0.0353, 0.0741], ["N", "2i", 0.3911, 0.5035, 0.8181]], "relaxed_in": "r²SCAN+rVV10", "starting_structure": "a measured one from the Crystallography Open Database"}, "ground_state": {"method": "r²SCAN+rVV10", "program": "dft", "energy_above_hull_meV_per_atom": 319, "magnetic_order": "none"}, "notes_on_the_results": {"notes": ["Electrons, whose edge lies at the zone-boundary point k = (0.5, 0.5, 0): 1.73 mₑ at 20° from the normal to the ab plane, 7.59 at 20° from a and 54 at 4° from the normal to the ac plane, with a harmonic mean of 4.11. Their density-of-states mass, with all bands and valleys, is 5.76 mₑ. At the edge's own wavevector, the next band lies 2.93 eV higher. Among the states within 0.1 eV of the edge, that vertical distance falls to about 2.80 eV.", "Holes, whose edge lies at the zone-boundary point k = (0.5, 0, 0): 13.9 mₑ at 10° from b, 22.7 at 14° from the normal to the bc plane and 210 normal to the ab plane, with a harmonic mean of 24.8. Their density-of-states mass, with all bands and valleys, is 10.9 mₑ. At the edge's own wavevector, the next band lies 0.65 eV lower. Among the states within 0.1 eV of the edge, that vertical distance falls to about 0.64 eV.", "The gap of these bands, 0.57 eV, is well under HSE06's with spin–orbit coupling, 1.09, so their edges may be other states than the real ones, or have other shapes.", "The remaining notes are on the crystal's structure and ground state.", "In our tests on crystals of molecules, so narrow a gap in r²SCAN+rVV10 was typically 25 to 40% narrower than HSE06's, which may itself be too narrow."], "on_the_method": {"known_error": "We have no test on crystals of molecules or on bands as narrow as its electrons' and holes', whose masses depend strongly on the functional, and whose real carriers often hop as small polarons."}}, "run_times": {"this_property": ["r²SCAN+rVV10 single point with band energies, 5 runs (38 atoms, 64 k-points): from 8 s (bands at 86 k-points) to 19 s (bands at 320 k-points) on 16 vCPUs (AMD EPYC), summing to 71 s.", "BoltzTraP2, band interpolation and Boltzmann transport (38 atoms, 2 bands, 433 irreducible k-points): 5 s on 4 vCPUs (AMD EPYC).", "Together these used 19 vCPU-minutes."]}}